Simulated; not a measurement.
{"formula": "Rb5UO5", "space_group": "C2/m", "property": "optical response and colour of a metal", "method": {"name": "r²SCAN+U (U = 1 eV on uranium)", "program": "dft", "known_error": "In our tests on 21 metals, its reflectance near 633 nm missed the measured one by 4 percentage points in the median, but by 19 to 28 in copper, TiN and AuAl₂, and in an earlier test by 38 in VN."}, "notes": ["The spectrum is that of independent particles, without local fields or spin–orbit coupling. The free electrons' damping isn't calculated, but taken as 0.1 eV. The transitions between bands are smeared by 0.1 eV, and their lifetimes, which would smooth peaks and dips, are left out.", "A reflectance is a flat surface's at normal incidence, and the colour is that of its mirror reflection in daylight. They and ε are means over polarisations. The film is free-standing and has that mean ε, and the sunlight is AM1.5G. The sphere is far smaller than the wavelength, and a value for a range is a mean over photon energy.", "The lowest plasmon is taken as the first energy at which ε₁ rises through zero with an ε₂ under 2, or under 5 if that zero is sharp. The strongest peak of energy loss can lie far higher."], "caution": "The crystal's structure or ground state is in some doubt; see the notes after the results.", "values": {"unscreened_plasma_energy_of_free_electrons_eV": 1.43, "least_unscreened_plasma_energy_over_polarisations_eV": 0.06, "polarisation_of_plasmon_and_onset": "in the direction in which the crystal conducts best", "lowest_plasmon_eV": 1.27, "interband_onset_eV": 3.36, "width_of_clear_window_above_plasmon_eV": 2.1, "reflectance_percent": {"450 nm": 6, "550 nm": 8, "633 nm": 6, "650 nm": 6}, "permittivity_at_633_nm": {"ε1": 2.7, "ε2": 0.65}, "interband_ε2": {"0.5 eV": 1.4, "0.75 eV": 0.45, "1 eV": 0.33, "1.25 eV": 0.21, "1.5 eV": 0.23, "2 eV": 0.7, "3 eV": 0.25, "5 eV": 1.6}, "colour_CIELAB": {"L*": 32, "a*": -4, "b*": 6, "C*": 7}, "sunlight_absorbed_by_an_opaque_piece_percent": 82, "daylight_through_a_10_nm_film_percent": 90, "width_of_hyperbolic_range_eV": 0.89, "absorption_of_a_small_sphere_in_water_um2_per_um3": {"400 to 700 nm": 3.1, "700 to 1350 nm": 4.5}, "mean_interband_ε2_from_800_to_2500_nm": 0.4}, "structure": {"cell": {"a": 14.608, "b": 4.456, "c": 9.734, "beta": 102.95}, "sites": [["Rb", "2a", 0, 0, 0], ["Rb", "4i", 0.3447, 0, 0.6354], ["Rb", "4i", 0.365, 0, 0.2465], ["U", "2c", 0, 0, 0.5], ["O", "2d", 0, 0.5, 0.5], ["O", "4i", 0.007, 0, 0.291], ["O", "4i", 0.1425, 0, 0.5598]], "relaxed_in": "r²SCAN+U (U = 1 eV on uranium)", "starting_structure": "a calculated one from the Alexandria database"}, "ground_state": {"method": "r²SCAN+U", "program": "dft", "energy_above_hull_meV_per_atom": 21, "magnetic_order": "none"}, "notes_on_the_results": {"notes": ["The free electrons' plasma energy is 1.43 eV (2.1 along b, 1.3 along a and 0.1 perpendicular to the ab plane). The plasmon is given for light polarised in the direction in which the crystal conducts best. With the transitions between bands, the lowest plasmon lies at 1.27 eV, where that polarisation's ε₁ rises through zero and ε₂, with the free electrons' part, is 0.38.", "Up to 8 eV, the mean ε₂ of the transitions between bands has 5 peaks, of which the lowest in energy and the most prominent are 1.0 at 2.3 eV, 1.9 at 3.7 eV, 3.6 at 6.4 eV and 2.5 at 7.4 eV. For light polarised in the direction in which the crystal conducts best, the ε₂ of the transitions between bands first reaches 1 at 3.36 eV. It stays under 1 from the plasmon up to 3.36 eV, which is a clear window of 2.10 eV.", "At 633 nm, by axis, ε is 1.7 + 0.10i along b, 1.8 + 0.08i at 5° from a and 4.7 + 1.8i nearly perpendicular to the ab plane. Depending on the polarisation, the reflectance runs from 2 to 15%, a contrast of 14 points by the unrounded values.", "Between 0.5 and 5 eV, a small sphere of it in water absorbs with its most prominent peak at 0.84 eV, where its cross-section for each volume is 57 μm² per μm³ and ε is −3.6 + 1.0i for the polarisation that absorbs most. The sphere's plasmon needs ε₁ near −3.5 and a small ε₂.", "From 0.3 eV, the lowest energy that is looked at, to 1.19 eV the crystal is hyperbolic: ε₁ is negative for one polarisation and positive for another, and in both larger in size than ε₂. The loss matters least at 0.62 eV, where ε is −8.1 + 2.0i along b and 3.9 + 0.10i perpendicular to the ab plane. Its upper end is set by the negative ε₁, and just beyond it ε is −0.30 + 0.31i along a.", "Correlation, which makes the electrons of a narrow f band heavier, is left out, so the real plasma energies are probably lower. r²SCAN+U misplaces the f levels of uranium, so the transitions from or to them are unreliable.", "The remaining notes are on the crystal's structure and ground state.", "The ground state's Fermi level lies about 0.9 eV above a gap of about 1.0 eV, with 1 electron between them for every 11 atoms.", "The crystal comes out as a metal with its U, which suits insulators: a U favours moments, and an order of charges or orbitals that would open a gap can be missed."]}, "run_times": {"this_property": ["r²SCAN+U single point with independent-particle optics (11 atoms, 375 k-points, 97 empty bands, k·p interpolation between the k-points): 12 min on 16 vCPUs (AMD EPYC)."]}}